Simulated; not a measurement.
{"formula": "RhCu2", "space_group": "Cm", "property": "electric field gradients and quadrupole couplings", "method": {"name": "r²SCAN", "program": "dft", "known_error": "In our tests on 74 crystals, none a known magnet or with a U, 83 quadrupole couplings lay typically 10% from the measured ones, but small ones can be far off, and in four salts with nearly degenerate d orbitals Fe's Mössbauer splittings were mostly 1.6 to 3 times too large."}, "notes": ["The gradients are for atoms at rest. Vzz is the tensor's principal value of largest size. A coupling is the size of eQVzz/h, for the isotope's tabulated quadrupole moment Q (Stone, IAEA, INDC(NDS)-0833, 2021). A site's number counts its element's sites in the structure's order.", "The gradients are those of the magnetic state, whose order, uneven filling of the orbitals or slight distortion can give a site a gradient or an asymmetry that the structure's symmetry forbids. Where it makes a site's atoms differ, the largest is given. An NQR line leaves out the hyperfine field of that order, which would split it."], "caution": "Some of these results are doubtful; see the notes after them.", "structure": {"cell": {"a": 9.587, "b": 2.62, "c": 6.172, "beta": 105.83}, "sites": [["Rh", "2a", 0, 0, 0], ["Rh", "2a", 0.3366, 0, 0.6617], ["Cu", "2a", 0.0583, 0, 0.5959], ["Cu", "2a", 0.3858, 0, 0.272], ["Cu", "2a", 0.6682, 0, 0.3288], ["Cu", "2a", 0.7181, 0, 0.9371]], "relaxed_in": "r²SCAN", "starting_structure": "a calculated one from the Alexandria database"}, "values": {"sites": {"Rh1": {"Vzz_1e21_V_per_m2": 3.72, "asymmetry": 0.96}, "Rh2": {"Vzz_1e21_V_per_m2": 4.64, "asymmetry": 0.53}, "Cu1": {"Vzz_1e21_V_per_m2": -1.82, "asymmetry": 0.77, "Vzz_axis": "at 50° to its shortest bond (to Cu)", "isotope": "63Cu", "quadrupole_coupling_size_MHz": 9.67, "highest_NQR_line_MHz": 5.3}, "Cu2": {"Vzz_1e21_V_per_m2": -1.82, "asymmetry": 0.27, "Vzz_axis": "towards a neighbouring Rh", "isotope": "63Cu", "quadrupole_coupling_size_MHz": 9.67, "highest_NQR_line_MHz": 4.89}, "Cu3": {"Vzz_1e21_V_per_m2": 1.0, "asymmetry": 0.73, "Vzz_axis": "along b (towards a neighbouring Cu)", "isotope": "63Cu", "quadrupole_coupling_size_MHz": 5.31, "highest_NQR_line_MHz": 2.89}, "Cu4": {"Vzz_1e21_V_per_m2": -1.86, "asymmetry": 0.67, "Vzz_axis": "at 32° to its shortest bond (to Rh)", "isotope": "63Cu", "quadrupole_coupling_size_MHz": 9.91, "highest_NQR_line_MHz": 5.31}}}, "ground_state": {"method": "r²SCAN", "program": "dft", "energy_above_hull_meV_per_atom": 46, "magnetic_order": "antiferromagnetic"}, "notes_on_the_results": {"notes": ["By Löwdin's projections, Cu1's d orbitals hold 9.78 electrons, and dxy + dx²−y² − (dxz + dyz)/2 − dz² is +0.04, with z along the axis of Vzz; Cu2's d orbitals hold 9.78 electrons, and dxy + dx²−y² − (dxz + dyz)/2 − dz² is +0.05, with z along the axis of Vzz; Cu4's d orbitals hold 9.76 electrons, and dxy + dx²−y² − (dxz + dyz)/2 − dz² is +0.04, with z along the axis of Vzz. These counts move charge from anions to cations, so they compare only between sites with like neighbours, and to about 0.03 electron. A positive imbalance makes Vzz more positive, but uneven p orbitals, which aren't counted, often outweigh it.", "At Rh1 and Rh2, a coarser mesh of k-points may change the gradient by up to a quarter, or by 0.04 × 10²¹ V/m² where it is small.", "Where the asymmetry is near 1, Vzz's sign and axis say little.", "The remaining notes are on the crystal's structure and ground state.", "Another structure of this formula, one from Alexandria in space group P-3m1, lies 11 meV per atom below the crystal.", "DFT often gives a metal weak moments that the real one lacks, so this one's may not be real."]}, "run_times": {"this_property": ["r²SCAN single point with electric field gradients, 2 runs (12 atoms, spin-polarised): 2.0 min (576 k-points) and 4.3 min (1,440 k-points) on 16 vCPUs (Intel Xeon).", "r²SCAN single point (12 atoms, 576 k-points, spin-polarised): 2.4 min on 16 vCPUs (Intel Xeon).", "Together these used 2.3 vCPU-hours."]}}